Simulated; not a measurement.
{"formula": "BaNi3(P2O7)2", "space_group": "P2_1/c", "property": "relaxed structure and formation energy", "method": {"name": "r²SCAN+U (U = 2.4 eV on Ni)", "program": "dft", "known_error": "On oxides and halides with a U in our tests, it missed measured formation enthalpies by 0.03 eV per atom and volumes by 1% on average. Its competing phases and elements may have used any of our builds. Put on one zero, their energies agreed within 0.13 meV per atom in nine of ten, but about one magnetic run in fifty ended in another state."}, "notes": ["A learned potential took the relaxation's first steps, and DFT finished it. No distortion of lower symmetry was looked for, except any that an order of spins or orbitals brings, so the crystal may be unstable against one.", "The hull is built from a list of measured and predicted phases of these elements, in the same method. Most of those were relaxed by a learned potential and then loosely by DFT, which in a few left the potential's cell as it was.", "The energies of the metals with a U, and of O₂, F₂ and Cl₂, each have a shift that is fitted to measured formation enthalpies.", "A label such as Ni1 counts that element's sites, in the structure's order.", "The formation energy is relative to bcc Ba, Ni's fitted energy, black P (measured enthalpies usually start from red P or else from white P, which lies higher) and O₂'s fitted energy.", "Our list of phases has no other structure of this formula, so none was compared.", "In our tests on oxides of divalent Mn or Ni, the gap in r²SCAN with a U was mostly too narrow, by up to 1.8 eV.", "r²SCAN+U can choose the wrong magnetic order, or give one to a crystal that really has none."], "structure": {"cell": {"a": 7.533, "b": 7.788, "c": 9.589, "beta": 112.89}, "sites": [["Ba", "2a", 0, 0, 0], ["Ni", "2b", 0.5, 0, 0], ["Ni", "4e", 0.3177, 0.1249, 0.4759], ["P", "4e", 0.1089, 0.0518, 0.6977], ["P", "4e", 0.3977, 0.7015, 0.1952], ["O", "4e", 0.0946, 0.5167, 0.8143], ["O", "4e", 0.1307, 0.1698, 0.5806], ["O", "4e", 0.1884, 0.6337, 0.1765], ["O", "4e", 0.2359, 0.1133, 0.8596], ["O", "4e", 0.3606, 0.6275, 0.6155], ["O", "4e", 0.4784, 0.5728, 0.1146], ["O", "4e", 0.4949, 0.2066, 0.1332]], "relaxed_in": "r²SCAN+U (U = 2.4 eV on Ni)", "before_relaxation": {"source": "a guess, made by putting other elements into another crystal's structure, and relaxing or resizing it with learned potentials", "space_group": "P2_1/c", "cell": {"a": 7.586, "b": 7.844, "c": 9.641, "beta": 112.66}, "sites": [["Ba", "2a", 0, 0, 0], ["Ni", "2b", 0.5, 0, 0], ["Ni", "4e", 0.3215, 0.1235, 0.4807], ["P", "4e", 0.1127, 0.049, 0.698], ["P", "4e", 0.4003, 0.7003, 0.1948], ["O", "4e", 0.0893, 0.5127, 0.8156], ["O", "4e", 0.1356, 0.1673, 0.582], ["O", "4e", 0.1934, 0.633, 0.1762], ["O", "4e", 0.2376, 0.1084, 0.86], ["O", "4e", 0.3635, 0.6298, 0.616], ["O", "4e", 0.4793, 0.5727, 0.113], ["O", "4e", 0.4923, 0.2044, 0.1347]]}}, "values": {"formation_energy_eV_per_atom": -2.371, "energy_above_hull_meV_per_atom": 0, "band_gap_eV": 4.11, "gap_is_direct": true, "least_direct_gap_eV": 4.11, "density_g_per_cm3": 4.24, "volume_Å3_per_atom": 11.78, "magnetic_order": "antiferromagnetic", "kind_of_order_is_decided_in_this_method": true, "net_moment_μB_per_formula_unit": 0.0, "dimensions_of_bonding": 3, "is_polar": false, "nearest_neighbours_Å": {"P–O": 1.51, "Ni–O": 2.05, "Ba–O": 2.69}, "neighbours": {"Ba": "8 O at 2.69 to 2.82 Å [2 more O at 3.34 Å]", "Ni1": "6 O (2 at 2.05, 2 at 2.06 and 2 at 2.11 Å) [NiO₆ octahedron, angles 80 to 100°]", "Ni2": "6 O at 2.05 to 2.29 Å [NiO₆ octahedron, uneven bonds, angles 76 to 100°]", "P1 and P2": "4 O at 1.51 to 1.61 Å", "O1, O2 and O5": "1 P at 1.51 to 1.52 Å, 1 Ni at 2.05 to 2.10 Å (P–O–Ni 124 to 132°) and 1 Ba at 2.69 to 2.82 Å", "O3": "2 P at 1.60 and 1.61 Å (133° apart)", "O4": "1 P at 1.55 Å, 2 Ni at 2.11 and 2.29 Å and 1 Ba at 2.76 Å", "O6 and O7": "1 P at 1.53 Å and 2 Ni at 2.05 to 2.09 Å"}, "shortest_distances_of_other_pairs_Å": {"Ni–Ni": 3.2, "Ba–Ni": 3.77}, "lowest_mixture_of_other_formulas": [{"formula": "Ni2P2O7", "space_group": "P2_1/c", "share_of_atoms": 0.5, "formation_energy_eV_per_atom": -2.1, "structure_is_from": "the Materials Project"}, {"formula": "BaNiP2O7", "space_group": "P-1", "share_of_atoms": 0.5, "formation_energy_eV_per_atom": -2.622, "structure_is_from": "the Materials Project"}], "energy_above_that_mixture_meV_per_atom": -10}, "notes_on_the_results": {"notes": ["Through its 8 O, Ba shares edges with 4 Ni and 2 P, and corners with 2 Ni and 4 P. Through its 6 O, Ni1 shares edges with 2 Ba and 2 Ni, and corners with 6 P. Through its 6 O, Ni2 shares edges with 1 Ba and 2 Ni, and corners with 1 Ba and 6 P. Through its 4 O, P1 shares an edge with 1 Ba, and corners with 1 Ba, 4 Ni and 1 P (P–O–P 133°). Through its 4 O, P2 shares corners with 1 Ba, 5 Ni and 1 P (P–O–P 133°).", "The relaxed crystal is itself among the listed phases, one built by analogy with a form of SrNi₃P₄O₁₄.", "Occupations of the d shells' natural orbitals, out of 1 for each spin, with U = 2.4 eV on Ni: Ni1, majority 1.00 × 4, 0.99 and minority 1.00 × 3, 0.13, 0.11; Ni2, majority 1.00 × 5 and minority 1.00 × 3, 0.12, 0.10.", "The band gap is direct, at the zone-boundary point k = (0.5, 0, 0). Here k is in the reciprocal axes of the conventional cell."]}, "run_times": {"relaxation_and_ground_state": ["The learned potential PET-OMat, first guess at the structure, which DFT may not use (44 atoms): 13 s on 4 vCPUs (Intel Xeon).", "r²SCAN+U single point, 24 runs: from 10 s (44 atoms, 3×3×3 k-mesh, light settings) to 1.7 min (44 atoms, 80 k-points, spin-polarised) on 16 vCPUs, summing to 12 min.", "r²SCAN+U relaxation (44 atoms, 3×3×3 k-mesh, spin-polarised, 6 steps): 33 s on 16 vCPUs (AMD EPYC).", "r²SCAN+U single point with band energies, 2 runs (44 atoms, 80 k-points, spin-polarised): 63 s (bands at 59 k-points) and 2.3 min (bands at 116 k-points) on 16 vCPUs (AMD EPYC).", "Together these used 4.1 vCPU-hours."]}}